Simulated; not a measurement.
{"title": "Al dissolved in Cu", "series": ["Al in elemental metals, on the host's site", "Guests in Cu, on the host's site"], "method": "Plane-wave PAW DFT in our DFT code, in a neutral periodic cell of the ideal crystal, of fixed size, at 0 K, with no zero-point energy or spin–orbit coupling. The learned potential PET-MAD-S 1.6 proposed starting structures, and gives none of the values. r²SCAN relaxed them with quicker settings: a 2×2×2 k-mesh, a smearing of 0.2 eV, coarser grids, larger cores for a host's late metals, and plane waves that fade out around 390 eV. r²SCAN's energies are single points at those structures, on a 6×6×6 mesh (interpolated from a coarser one) with that cutoff at 450 eV and a search for lower electronic and magnetic states, and are extrapolated from a smearing of 0.1 eV to none. PBEsol, RPBE and optB86b-vdW gave single points on the coarse mesh, with spin only where r²SCAN has moments and with those structures stretched to each one's own lattice, and take r²SCAN's correction for the mesh.", "definitions": "A solution energy is that of putting one guest atom in the crystal, and is positive where that costs energy. The guest comes from face-centred cubic Al. A removed host atom joins the host. A relaxation volume is by how much the defect would swell a free crystal, from the cell's pressure. The strain energy is roughly what that swelling would take off the solution energy, and hasn't been taken off. A route's highest saddle includes the making of any vacancy, and so is its activation energy in equilibrium, along its easiest direction. Routes and sites that aren't listed aren't compared, and may be lower.", "known_errors": "These solution energies haven't been checked against measurements. In metals, solutes' activation energies by vacancies were on average 6% off the measured ones, and their differences 74%. That misses our mark for the differences. In tests, a final mesh 1.6 times as dense moved 9 solution energies by 0.03 eV on average (0.9% of their size, and 0.06 eV at most). Cells of twice the size moved 15 solution energies by 0.05 eV on average (1.4% of their size, and 0.19 eV at most). VASP in our DFT code's place moved 9 solution energies by 0.01 eV on average (0.3% of their size, and 0.03 eV at most).", "host": {"name": "Cu", "structure": "face-centred cubic", "space_group": "Fm-3m (225)", "r²SCAN lattice constants, Å": [3.576, 3.576, 3.576], "r²SCAN bulk modulus, GPa": 162, "supercell": "108 sites, at least 10.73 Å from their images"}, "sites": {"on the Cu site": {"solution energy, eV": {"r²SCAN": -0.73, "PBEsol": -0.69, "RPBE": -0.63, "optB86b-vdW": -0.66}, "agreement": "r²SCAN, PBEsol, RPBE and optB86b-vdW put it from -0.73 to -0.63 eV, a spread of 14% of r²SCAN's value.", "in r²SCAN": {"guest's nearest atoms' distances, Å": {"Cu": [2.54, 2.54, 2.54, 2.54, 2.54, 2.54, 2.54, 2.54, 2.54, 2.54, 2.54, 2.54]}, "guest's Bader charge, e": 1.76, "guest's Bader volume, Å³": 6.4, "guest's moment, μB": 0.0, "relaxation volume, Å³": 2.6, "those distances in the perfect crystal, Å": {"Cu": [2.53, 2.53, 2.53, 2.53, 2.53, 2.53, 2.53, 2.53, 2.53, 2.53, 2.53, 2.53]}, "guest's distance from the site, Å": 0.0, "largest move of a host atom, Å": 0.02, "strain energy of the fixed cell, eV": 0.0, "atoms around the guest (x y z from it, Å)": "Cu 0.00 -1.80 -1.80; Cu 0.00 1.80 -1.80; Cu 0.00 1.80 1.80; Cu -1.80 1.80 0.00; Cu -1.80 -1.80 0.00; Cu 1.80 -1.80 0.00; Cu 1.80 0.00 -1.80; Cu -1.80 0.00 -1.80; Cu 0.00 -1.80 1.80; Cu 1.80 0.00 1.80; Cu 1.80 1.80 0.00; Cu -1.80 0.00 1.80"}}}, "compared": {"each route's highest saddle over the guest on its lowest site, eV": {"by vacancies": {"r²SCAN": 1.87, "PBEsol": 1.95, "RPBE": 1.57, "optB86b-vdW": 1.78}}}, "run_times": ["r²SCAN relaxation of the perfect supercell, in our DFT code (108 atoms): 44 s on 16 vCPUs (AMD EPYC).", "r²SCAN single points at the full cutoff, on the fine mesh with a search for lower electronic states, and on the coarse mesh, in our DFT code, 2 runs (108 atoms): 1,082 to 1,406 s each on 16 vCPUs (AMD EPYC).", "single points in PBEsol, RPBE, optB86b-vdW, in our DFT code, 2 runs (108 atoms): 160 to 218 s each on 8 vCPUs (AMD EPYC).", "relaxations of a reference crystal or molecule in each functional, in our DFT code, 4 runs (1 to 4 atoms): 5 to 12 s each on 8 vCPUs (AMD EPYC).", "a search for single sites' forms with the learned potential PET-MAD-S 1.6, which only proposes structures (108 atoms): 56 s on 4 vCPUs (Intel Xeon).", "r²SCAN relaxations of one site, in our DFT code (108 atoms): 53 s on 8 vCPUs (AMD EPYC)."]}